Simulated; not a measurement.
{"subject": "Diffusion of one O adatom on Ti(0001)", "series": ["Adatoms on Ti(0001), in which the adatom changes", "O adatoms on metals' close-packed faces, in which the substrate's metal changes"], "substrate": "The cell has Ti₆₄ and one adatom, in 11.60 × 11.60 Å at 60°, and is 22.2 Å high. It was cut from the hcp crystal (a = 2.901 Å in PBEsol, and r²SCAN+rVV10's c/a of 1.580), with close-packed rows along x, and its lowest 32 atoms are held. In PBEsol the slab's moments of over 0.3 μB are all parallel. The clean slab was relaxed in each semilocal method, also from one random shake, which found nothing lower by over 0.02 eV. No other reconstruction was tried, whatever the real face does.", "method": {"PBEsol": "Plane-wave PAW in the DFT code, with a cutoff of 510 eV (the middle of a smooth one), 3 × 3 k-points centred on Γ, Gaussian smearing of 0.15 eV extrapolated to zero, and a dipole correction. Spin is collinear, with a free moment. Each site and saddle is converged to 0.03 eV/Å on DFT's own forces, and each saddle's DFT curvature along its path is negative or nearly zero, unless a doubt says otherwise. Forces had an SCF tolerance of 1e-6 eV an atom, which is looser than the default. Each energy had the default, and the program's search for lower electronic states. In a magnetic slab that search keeps the order of the slab's moments.", "r²SCAN+rVV10": "Converged in the same way at its own lattice constant (+0.9%), with a cutoff of 570 eV. Its points began at PBEsol's, and it had no search of its own for other sites or paths.", "RPBE": "Converged in the same way at its own lattice constant (+2.3%), with a cutoff of 510 eV. Its points began at PBEsol's, and it had no search of its own for other sites or paths.", "search": "The learned potential PET-MAD-S v1.6.0 and then PET-OMAD-S v1.0.0, corrected to this case's 17 PBEsol points, proposed the structures. From 6 unlike places it found 2 sites and traced 2 paths between sites. Exchange with the surface's atoms isn't covered. Every energy here is DFT's, but which sites a saddle joins, and the stability of each point in other directions, rest on that corrected potential.", "left_out": "The energies have no zero-point or thermal part, and no spin–orbit coupling. The cell is neutral, and the surface has no defects but those named."}, "known_errors": ["Against 87 measured barriers on flat faces, mostly of metals, r²SCAN+rVV10's median error is 26% (0.08 eV), more often too high than too low, which misses our mark of 20%. Between cases that share an adatom or a substrate and differ by over 0.1 eV, it has the right order in 169 of 186 pairs, with a mean error of 47% of the mean difference. The measurements have errors too, and those of different laboratories sometimes differ severalfold. On the 67 that all three have, the median errors are 25% in r²SCAN+rVV10, 26% in PBEsol and 19% in RPBE.", "Against 26 measured adsorption energies of metal atoms, nearly all on metals, r²SCAN+rVV10's median error is 26% (0.53 eV; always guessing the measured median gives 15%), and it binds too strongly in 21. That misses our mark of 10%.", "A harder search from other starts, begun on another potential, was made for 24 random cases of this sort. It changed none of 31 barriers by over 0.03 eV, and 2 more had a value in only one of the searches. Rearranged structures are only met by chance, and it met one over 0.1 eV below the usual search's lowest in 1 of those cases. In one its lowest site was 1.6 eV (20%) higher.", "In 15 random cases on flat metals, two more layers with a finer k-mesh and more vacuum changed barriers by a mean of 0.01 eV (2% of their mean size) and at most 0.03 eV, and adsorption energies by a mean of 0.04 eV (1% or less of their mean size) and at most 0.14 eV. In 1 case the larger cell gave no barrier. In one more the two cells' lowest sites were unlike structures, 2.8 eV apart.", "In 11 random cases on flat metals, a wider cell changed barriers by a mean of 0.01 eV (3% of their mean size) and at most 0.07 eV, and adsorption energies by a mean of 0.04 eV (1% of their mean size) and at most 0.11 eV. In one more the two cells' lowest sites were unlike structures, 1.1 eV apart."], "meanings": "An adsorption energy is from the clean slab and the free atom, and is negative where the atom binds. A barrier for hopping is the highest saddle on the lowest route that was found from the adatom's lowest site to a copy of it, less that site's energy. A structure counts as rearranged, and not as a site, if an atom of the slab has left its place, or if the adatom lies over 2 Å below where it would touch the slab from above (by covalent radii).", "doubts": ["Some of these results are doubtful; see the notes after them."], "energies_eV": {"barrier for hopping, in the easiest direction": {"PBEsol": 0.682, "r²SCAN+rVV10": 0.645, "RPBE": 0.642}, "adsorption energy": {"PBEsol": -9.41, "r²SCAN+rVV10": -8.894, "RPBE": -8.437}}, "agreement_between_methods": ["The barrier for hopping spans 0.040 eV among these 3 methods, or 6% of their mean size.", "The adsorption energy spans 0.973 eV among these 3 methods, or 11% of their mean size.", "They agree on the sign of each energy that more than one of them gives."], "rates_per_second": {"about": "At 25, 100, 250 and 400 °C, for crossing one copy of that saddle from the site that its barrier counts from, by transition-state theory with no tunnelling or recrossing. Every method takes PBEsol's prefactors, which treat the adatom alone, on a held slab, as a quantum harmonic oscillator. The prefactors haven't been checked against measurements, and an error of 0.1 eV in a barrier changes a rate 49-fold at 25 °C and 5.6-fold at 400 °C.", "hopping, in the easiest direction": {"prefactor": "1.0e13, 1.0e13, 1.0e13, 9.9e12 (from vibrations of 12.1, 12.1 and 14.2 THz at the site, and 14.2 and 15.0 THz across the saddle)", "PBEsol": "3.1e1, 6.3e3, 2.7e6, 7.7e7", "r²SCAN+rVV10": "1.3e2, 2.0e4, 6.1e6, 1.5e8", "RPBE": "1.5e2, 2.2e4, 6.5e6, 1.5e8", "fastest_over_slowest": "4.7, 3.5, 2.4, 2"}}, "routes_in_PBEsol": {"barrier for hopping, in the easiest direction": "Routes of this height span the whole plane. On the corrected potential one of them has 2 moves, of 1.7 and 1.7 Å, and advances by (-1.4, -2.5) Å."}, "sites_and_saddles_in_PBEsol": {"lowest site": {"place": "an fcc hollow (above no atom of the second layer)", "nearest_neighbours_A": "2 Ti at 1.91, 1 Ti at 1.92", "height_over_the_clean_slab's_outermost_atom_A": 1.1, "most_displaced_atom_of_the_slab": "Ti, by 0.15 Å", "adatom's_Hirshfeld_moment_muB_along_the_top_layer's": 0.0, "change_in_the_work_function_eV": -0.05, "atoms_around_the_adatom_A": "O 0.00 0.00 0.00; Ti 0.00 -1.66 -0.95; Ti -1.44 0.83 -0.95; Ti 1.44 0.83 -0.95; Ti 0.00 3.39 -1.16; Ti -2.94 -1.70 -1.16; Ti 2.94 -1.70 -1.16; Ti 0.00 1.65 -3.21; Ti 1.43 -0.83 -3.21; Ti -1.43 -0.83 -3.21"}, "saddle of the hop": {"energy_over_the_lowest_site_eV": 0.682, "place": "a bridge", "nearest_neighbours_A": "2 Ti at 1.88", "height_over_the_clean_slab's_outermost_atom_A": 1.04, "most_displaced_atom_of_the_slab": "Ti, by 0.29 Å", "adatom's_Hirshfeld_moment_muB_along_the_top_layer's": 0.0, "change_in_the_work_function_eV": -0.06, "adatom's_rough_share_of_the_motion_along_the_path": 0.81, "atoms_around_the_adatom_A": "O 0.00 0.00 0.00; Ti 0.77 -1.29 -1.12; Ti -0.74 1.32 -1.12; Ti -1.95 -1.12 -0.84; Ti 2.17 1.25 -0.87; Ti -0.71 -0.41 -3.26; Ti 0.85 2.12 -3.17; Ti 2.25 -0.32 -3.17; Ti -3.60 1.32 -1.06; Ti -0.65 -3.78 -1.06; Ti 3.71 -1.23 -1.07; Ti 0.79 3.83 -1.06"}, "other site 1": {"energy_over_the_lowest_site_eV": 0.382, "place": "an hcp hollow (above an atom of the second layer)", "nearest_neighbours_A": "3 Ti at 1.93", "height_over_the_clean_slab's_outermost_atom_A": 1.16, "most_displaced_atom_of_the_slab": "Ti, by 0.18 Å", "adatom's_Hirshfeld_moment_muB_along_the_top_layer's": 0.01, "change_in_the_work_function_eV": -0.05, "atoms_around_the_adatom_A": "O 0.00 0.00 0.00; Ti -1.44 -0.83 -0.98; Ti 0.00 1.66 -0.98; Ti 1.44 -0.83 -0.98; Ti 0.00 0.00 -3.30; Ti 0.00 -3.37 -1.24; Ti -2.92 1.69 -1.24; Ti 2.92 1.69 -1.24"}}, "clean_surface": {"work_function_eV": {"PBEsol": 4.47, "r²SCAN+rVV10": 4.04, "RPBE": 4.0}, "top_layer's_d_band_centre_from_the_Fermi_level_eV": {"PBEsol": {"Ti": 1.05}}, "largest_Hirshfeld_moment_of_an_atom_muB": {"PBEsol": 0.77, "r²SCAN+rVV10": 1.68, "RPBE": 1.19}}, "free_atom": {"moment_muB": {"PBEsol": 2.0, "r²SCAN+rVV10": 2.0, "RPBE": 2.0}}, "notes_on_the_results": {"doubts": ["For the lowest site, saddle of the hop, other site 1 and clean slab, the program warned in PBEsol that it couldn't confirm the electronic state as the lowest."]}, "run_times": ["r²SCAN+rVV10 relaxation of a bulk metal in the DFT code (2 atoms): 12 s on 8 vCPUs (AMD EPYC).", "r²SCAN+rVV10 relaxation of a clean slab (64 atoms): 1,138 s on 16 vCPUs (AMD EPYC).", "PBEsol relaxation of a bulk metal in the DFT code (2 atoms): 9 s on 8 vCPUs (AMD EPYC).", "PBEsol relaxation of a clean slab, 2 runs (64 atoms): 132 to 874 s each on 16 vCPUs (AMD EPYC).", "search for sites and paths on the learned potential PET-MAD-S v1.6.0 (65 atoms): 90 s on 8 vCPUs (AMD EPYC).", "PBEsol single points that steer the search in the DFT code, 3 runs (65 atoms): 405 to 836 s each on 16 vCPUs (AMD EPYC 9755, Intel Xeon, Intel Xeon 6975P-C).", "search for sites and paths on the learned potential PET-OMAD-S v1.0.0, corrected to the DFT points so far, 2 runs (65 atoms): 142 to 152 s each on 8 vCPUs (AMD EPYC).", "PBEsol points that settle a minimum, and its search for lower states, in the DFT code, 2 runs (65 atoms): 1,674 to 2,217 s each on 16 vCPUs (AMD EPYC).", "PBEsol points that settle a saddle, and its search for lower states, in the DFT code (65 atoms): 1,590 s on 16 vCPUs (Intel Xeon).", "PBEsol single point of a clean slab, with the search for lower states, in the DFT code (64 atoms): 3,284 s on 16 vCPUs (Intel Xeon).", "PBEsol states of a free atom in the DFT code (1 atoms): 16 s on 8 vCPUs (AMD EPYC).", "PBEsol single points for the adatom's vibrations in the DFT code, 2 runs (65 atoms): 414 to 415 s each on 16 vCPUs (AMD EPYC).", "r²SCAN+rVV10 single point of a clean slab, with the search for lower states, in the DFT code (64 atoms): 842 s on 16 vCPUs (Intel Xeon).", "r²SCAN+rVV10 states of a free atom in the DFT code (1 atoms): 51 s on 8 vCPUs (AMD EPYC).", "r²SCAN+rVV10 points that settle a minimum, and its search for lower states, in the DFT code (65 atoms): 2,535 s on 16 vCPUs (Intel Xeon).", "r²SCAN+rVV10 points that settle a saddle, and its search for lower states, in the DFT code (65 atoms): 1,268 s on 16 vCPUs (AMD EPYC).", "RPBE relaxation of a bulk metal in the DFT code (2 atoms): 9 s on 8 vCPUs (AMD EPYC).", "RPBE relaxation of a clean slab, 2 runs (64 atoms): 93 to 278 s each on 16 vCPUs (AMD EPYC).", "RPBE single point of a clean slab, with the search for lower states, in the DFT code (64 atoms): 366 s on 16 vCPUs (AMD EPYC).", "RPBE states of a free atom in the DFT code (1 atoms): 16 s on 8 vCPUs (AMD EPYC).", "RPBE points that settle a minimum, and its search for lower states, in the DFT code (65 atoms): 778 s on 16 vCPUs (Intel Xeon 6975P-C).", "RPBE points that settle a saddle, and its search for lower states, in the DFT code (65 atoms): 703 s on 16 vCPUs (Intel Xeon)."]}